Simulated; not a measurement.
{"formula": "SnAs2Po4", "space_group": "R-3m", "property": "Mössbauer parameters", "of": {"nucleus": "119Sn"}, "method": {"name": "r²SCAN+rVV10", "program": "dft", "known_error": "In our tests its isomer shifts missed 27 measured ones by 0.12 mm/s on average, and its splittings were typically a quarter off, and too large for tin(II)."}, "notes": ["The parameters are for atoms at rest. Velocities are for the γ ray of 23.87 keV. The splitting has the sign of eQVzz, for the excited level's tabulated quadrupole moment Q of −132 mb (Stone, IAEA, INDC(NDS)-0833, 2021).", "The isomer shift is against CaSnO₃ or SnO₂, from the density at the nucleus by a straight line that is fitted to the measured shifts of 27 sites. How well it ranks similar crystals hasn't been tested.", "Spin–orbit coupling is left out, which can move the gradients at and beside Sn and Po. In our tests it moved some heavy elements' by next to nothing, and Bi's in Bi₂Se₃ by over half.", "The remaining notes are on the crystal's structure and ground state.", "Nearly all the compounds of Po from which the hull is built are copies of like elements' compounds, so a missing competing phase is likelier than usual."], "values": {"sites": {"Sn": {"isomer_shift_mm_per_s": 3.14, "quadrupole_splitting_mm_per_s": 0.03, "Vzz_1e21_V_per_m2": -0.32, "asymmetry": 0, "Vzz_axis": "along c"}}}, "structure": {"cell": {"a": 4.302, "c": 40.552}, "sites": [["As", "6c", 0, 0, 0.4284], ["Sn", "3a", 0, 0, 0], ["Po", "6c", 0, 0, 0.1337], ["Po", "6c", 0, 0, 0.2844]], "relaxed_in": "r²SCAN+rVV10", "starting_structure": "a guess, made by putting other elements into a known structure and scaling its cell"}, "ground_state": {"method": "r²SCAN+rVV10", "program": "dft", "energy_above_hull_meV_per_atom": 76, "magnetic_order": "none"}, "notes_on_the_results": {"notes": ["By Löwdin's projections, Sn's valence shell holds 1.81 s and 2.16 p electrons, of which the p orbital along the axis of Vzz holds 0.73 electrons, and the two across it 0.72 each on average. These counts move charge from anions to cations, so they compare only between sites with like neighbours, and to about 0.03 electron. In our tests an imbalance of under 0.2 electron followed the gradient poorly. In a few test crystals an s electron was worth about +3.6 mm/s of shift, and a p electron −0.4.", "The remaining notes are on the crystal's structure and ground state.", "Spin–orbit coupling takes the ground state's density of states at the Fermi level from 0.05 to 0.09 per eV per atom."]}, "run_times": {"this_property": ["r²SCAN+rVV10 single point with electric field gradients (7 atoms, 196 k-points): 20 s on 4 vCPUs (Intel Xeon).", "r²SCAN+rVV10 single point (7 atoms, 196 k-points): 36 s on 4 vCPUs (Intel Xeon).", "Together these used 3.7 vCPU-minutes."]}}